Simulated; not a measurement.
{"material": "amorphous Si₆₈B₃₂ oxide", "family": "silicate glasses and oxynitrides", "design": {"base": "Si", "second": "B", "second_percent": 32, "third": null, "third_percent": 0, "fourth": null, "fourth_percent": 0, "nitrogen": 0}, "nominal_atomic_percent": {"B": 11.27, "O": 64.79, "Si": 23.94}, "method": "One cell of this glass, which learned potentials quenched from the melt and DFT then relaxed. One cell's values scatter about the glass's. Springs kept the hot anions from pairing. So fast a quench leaves more disorder than a real glass has, and the composition may really crystallise or unmix. VASP then calculated the cells in r²SCAN+rVV10 at one k-point, without spin. A cell counts as relaxed if no force is over 0.15 eV/Å. A learned potential proposes how the ions follow a strain or a field, and directions in which it slides are pinned. That can leave one cell's modulus a fifth too high. The moduli are Voigt's averages, an upper bound. Neighbours are counted within 1.32 times the cation's usual distance to its three nearest anions, and their means are over the cations. The mean bond length averages each kind of bond's median. The formation energy is from the elements' crystals and molecules, whose runs had their own cutoff and k-meshes, with no correction. The electrons' responses are plain r²SCAN's. The spectrum is of independent electrons on a finer mesh, with the empty bands raised by HSE06's shift. Tauc's line is fitted where α is 30,000 to 200,000 per cm, and no gap is given where it ends well below the cells' lowest transitions. The index is at 633 nm, from ε∞ in a finite field, with that spectrum's dispersion.", "check_against_measurements": {"summary": "Against measurements on dense films and bulk glasses of oxides and oxynitrides, this method's mean error, and its root-mean-square error in a change, were: density 1% low and 5% (45 cases); Young's modulus 18% low and 21% (29 cases); index 1% high and 3% (34 cases); dielectric constant κ 3% low and 37% (76 cases); Tauc gap 13% low and 23% (31 cases, and 1 with no value). Over amorphous materials of all sorts, they were 1% high and 2% for 50 bond lengths, and 1% high and 13% for 53 coordination numbers. No formation energy or thermal conductivity was compared.", "properties": {"density": {"bar": "met", "least_change_taken_as_resolved": "12%"}, "Young's modulus": {"bar": "missed, with an error in a change of 21% (23% among films), against a bar of 11% and 64% for predicting no change", "least_change_taken_as_resolved": "26%"}, "refractive index": {"bar": "missed, with an error in a change of 4.1% among films, against a bar of 3.5% and 19% for predicting no change", "least_change_taken_as_resolved": "7%"}, "dielectric constant κ": {"bar": "missed, with an error in a change of 37% (45% among films), against a bar of 15% and 90% for predicting no change", "least_change_taken_as_resolved": "57%"}, "Tauc gap": {"bar": "missed, with an error in a change of 23%, against a bar of 9% and 39% for predicting no change", "least_change_taken_as_resolved": "26%"}, "mean bond length": {"bar": "missed, with an error in a change of 2.7% among films, against a bar of 2% and 22% for predicting no change", "least_change_taken_as_resolved": "4%"}, "mean coordination number": {"bar": "missed, with an error in a change of 13% (15% among films), against a bar of 10% and 69% for predicting no change", "least_change_taken_as_resolved": "17%"}}}, "atoms_in_the_cell": {"B": 12, "O": 66, "Si": 24}, "density_g_per_cm3": 2.199, "youngs_modulus_gpa": 54.754, "mean_coordination": 3.667, "mean_bond_length_angstrom": 1.55, "formation_energy_ev_per_atom": -2.835, "static_dielectric_constant": 3.814, "refractive_index": 1.478, "tauc_gap_ev": 8.144, "bulk_modulus_gpa": 29.323, "shear_modulus_gpa": 23.029, "electronic_dielectric_constant": 2.161, "hse06_gap_between_levels_at_gamma_ev": 6.74, "failures": [], "structure_from_the_learned_potential": {"cubic_cell_side_angstrom": 11.183, "positions_angstrom": {"B": [[6.548, 7.659, 4.645], [8.054, 4.223, 9.302], [11.171, 2.63, 2.572], [4.244, 8.722, 7.559], [2.852, 9.511, 2.447], [2.349, 11.154, 4.028], [7.315, 2.88, 11.172], [3.015, 6.841, 2.757], [9.594, 7.505, 6.666], [0.669, 1.975, 9.711], [5.059, 3.198, 9.94], [5.34, 6.394, 0.218]], "O": [[1.343, 2.531, 2.516], [10.832, 10.696, 0.286], [3.793, 2.807, 10.172], [5.903, 6.218, 7.52], [0.843, 3.117, 8.957], [2.618, 9.857, 3.82], [3.548, 9.276, 8.583], [7.446, 6.83, 4.04], [9.675, 8.552, 5.792], [0.74, 4.503, 6.571], [9.619, 3.699, 5.777], [5.735, 0.704, 1.964], [8.294, 3.359, 10.338], [2.865, 3.159, 7.237], [11.094, 8.289, 1.325], [1.543, 1.676, 10.748], [10.015, 6.27, 6.3], [9.791, 7.355, 10.447], [7.218, 4.66, 5.587], [5.861, 4.774, 3.308], [9.778, 6.164, 1.7], [6.832, 2.054, 3.823], [8.363, 3.941, 8.015], [5.296, 4.099, 8.935], [0.652, 1.853, 6.712], [7.483, 2.166, 6.335], [6.039, 2.663, 10.723], [4.184, 9.669, 2.0], [10.629, 10.773, 6.736], [3.071, 0.646, 8.955], [6.065, 7.339, 0.852], [2.008, 10.655, 6.967], [3.412, 5.662, 3.023], [10.374, 1.735, 3.219], [10.686, 10.335, 2.819], [1.228, 0.362, 4.725], [5.364, 7.092, 5.042], [2.582, 7.94, 2.431], [4.849, 5.282, 0.88], [3.922, 0.389, 0.191], [5.099, 6.493, 10.054], [7.915, 10.208, 6.847], [7.47, 8.418, 9.902], [7.573, 2.569, 1.286], [6.163, 9.934, 0.365], [9.116, 11.036, 4.718], [10.9, 5.232, 4.07], [4.029, 5.105, 5.989], [6.804, 8.969, 4.856], [10.61, 3.72, 1.964], [9.058, 7.641, 7.917], [7.424, 5.417, 9.591], [2.712, 3.32, 4.625], [3.914, 3.222, 2.312], [8.321, 0.363, 2.354], [8.47, 4.578, 3.262], [3.174, 0.945, 3.487], [10.875, 1.067, 9.379], [5.92, 0.183, 5.535], [3.758, 7.552, 7.042], [1.868, 10.057, 1.565], [5.402, 9.305, 7.106], [8.379, 8.429, 1.166], [4.988, 2.62, 5.69], [9.686, 9.791, 9.314], [1.142, 10.023, 9.396]], "Si": [[9.33, 10.133, 6.034], [6.289, 1.737, 5.321], [9.742, 7.548, 0.883], [9.012, 8.309, 9.373], [2.43, 10.422, 8.505], [7.009, 8.57, 0.277], [9.654, 0.285, 3.263], [3.686, 3.536, 5.905], [4.593, 4.674, 2.354], [8.161, 3.624, 6.448], [10.654, 4.945, 5.662], [0.817, 0.321, 6.278], [9.952, 4.961, 2.746], [2.767, 2.487, 3.241], [6.48, 9.968, 6.111], [0.29, 9.848, 1.501], [4.963, 10.751, 1.127], [5.925, 5.594, 8.993], [4.757, 6.46, 6.392], [10.915, 10.685, 9.866], [1.249, 3.181, 7.383], [7.235, 5.204, 4.052], [7.102, 1.423, 2.348], [3.11, 1.369, 10.401]]}}, "structure_relaxed_by_dft": {"cubic_cell_side_angstrom": 11.198, "positions_angstrom": {"B": [[6.556, 7.662, 4.645], [8.069, 4.232, 9.315], [11.182, 2.632, 2.567], [4.257, 8.74, 7.565], [2.86, 9.522, 2.45], [2.347, 11.17, 4.033], [7.333, 2.901, 0.008], [3.034, 6.845, 2.782], [9.604, 7.509, 6.679], [0.669, 1.979, 9.726], [5.064, 3.223, 9.966], [5.347, 6.41, 0.211]], "O": [[1.341, 2.539, 2.522], [10.856, 10.701, 0.281], [3.798, 2.815, 10.184], [5.919, 6.232, 7.527], [0.84, 3.118, 8.964], [2.607, 9.871, 3.82], [3.557, 9.301, 8.586], [7.449, 6.826, 4.038], [9.686, 8.562, 5.81], [0.737, 4.506, 6.577], [9.63, 3.7, 5.784], [5.75, 0.71, 1.974], [8.304, 3.363, 10.352], [2.862, 3.145, 7.238], [11.1, 8.294, 1.326], [1.543, 1.684, 10.767], [10.022, 6.272, 6.307], [9.789, 7.361, 10.464], [7.229, 4.663, 5.595], [5.874, 4.759, 3.306], [9.767, 6.171, 1.705], [6.856, 2.058, 3.834], [8.373, 3.953, 8.025], [5.305, 4.11, 8.943], [0.641, 1.855, 6.724], [7.485, 2.17, 6.352], [6.036, 2.736, 10.79], [4.194, 9.692, 2.009], [10.653, 10.78, 6.749], [3.073, 0.648, 8.985], [6.071, 7.362, 0.842], [2.025, 10.696, 6.976], [3.439, 5.67, 3.048], [10.385, 1.734, 3.214], [10.708, 10.349, 2.813], [1.227, 0.369, 4.733], [5.372, 7.091, 5.05], [2.612, 7.945, 2.448], [4.858, 5.304, 0.888], [3.928, 0.407, 0.208], [5.108, 6.502, 10.062], [7.929, 10.222, 6.847], [7.475, 8.436, 9.913], [7.604, 2.565, 1.298], [6.166, 9.959, 0.365], [9.15, 11.05, 4.725], [10.91, 5.229, 4.073], [4.035, 5.106, 6.009], [6.811, 8.974, 4.862], [10.619, 3.726, 1.961], [9.064, 7.643, 7.931], [7.435, 5.428, 9.606], [2.717, 3.325, 4.627], [3.91, 3.23, 2.308], [8.331, 0.347, 2.364], [8.482, 4.57, 3.267], [3.172, 0.949, 3.488], [10.893, 1.063, 9.394], [5.937, 0.182, 5.531], [3.77, 7.565, 7.051], [1.873, 10.048, 1.557], [5.416, 9.322, 7.112], [8.387, 8.45, 1.162], [4.993, 2.622, 5.682], [9.704, 9.794, 9.323], [1.144, 10.038, 9.393]], "Si": [[9.349, 10.147, 6.043], [6.299, 1.74, 5.326], [9.743, 7.554, 0.888], [9.016, 8.316, 9.384], [2.439, 10.445, 8.514], [7.013, 8.595, 0.276], [9.674, 0.28, 3.263], [3.689, 3.536, 5.911], [4.603, 4.678, 2.353], [8.172, 3.626, 6.461], [10.663, 4.949, 5.669], [0.818, 0.324, 6.286], [9.958, 4.964, 2.747], [2.767, 2.494, 3.24], [6.491, 9.982, 6.113], [0.292, 9.851, 1.498], [4.972, 10.778, 1.136], [5.937, 5.606, 9.001], [4.766, 6.465, 6.403], [10.931, 10.694, 9.874], [1.244, 3.184, 7.39], [7.244, 5.197, 4.055], [7.123, 1.422, 2.358], [3.112, 1.38, 10.427]]}}, "run_times": ["melt and quench on the learned potential PET-MAD-S 1.6, 6 runs (97 to 102 atoms): 2,838 to 7,536 s each on 4 vCPUs (AMD EPYC, Intel Xeon).", "r²SCAN+rVV10 relaxation in VASP, 6 runs (97 to 102 atoms): 224 to 1,117 s each on 16 vCPUs (AMD EPYC, Intel Xeon).", "r²SCAN response to a field in VASP, 4 runs (97 to 102 atoms): 716 to 1,279 s each on 16 vCPUs (AMD EPYC, Intel Xeon).", "r²SCAN+rVV10 force constants in VASP, 4 runs (97 to 102 atoms): 377 to 779 s each on 16 vCPUs (AMD EPYC, Intel Xeon).", "r²SCAN+rVV10 elastic constants in VASP, 6 runs (97 to 102 atoms): 709 to 1,104 s each on 16 vCPUs (AMD EPYC, Intel Xeon).", "HSE06 levels in VASP, 4 runs (97 to 102 atoms): 144 to 156 s each on 16 vCPUs (AMD EPYC, Intel Xeon).", "r²SCAN optical spectrum in VASP, 4 runs (97 to 102 atoms): 311 to 654 s each on 16 vCPUs (AMD EPYC, Intel Xeon).", "r²SCAN response to a field in VASP (again, by damped steps, as the Born charges had missed their sum rule) (102 atoms): 1,024 s on 16 vCPUs (Intel Xeon)."]}